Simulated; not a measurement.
{"formula": "In6AsO12", "space_group": "R-3", "property": "magnetocrystalline anisotropy and orbital moments", "method": {"name": "r²SCAN with spin–orbit coupling, by second variation with a local stand-in for r²SCAN's exchange–correlation kernel in the spins' response", "program": "dft", "known_error": "On 20 ferromagnetic metals in our tests, given their measured structures and orders, it had the measured easy direction for 15 and the anisotropy constant within a factor of two for 10, but another order can reverse its sign."}, "notes": ["These values belong to the calculated collinear order, which may well not be the real one, and another order would have others.", "The finest k-mesh has 1,280 points, with 129 empty bands and a smearing of 0.1 eV.", "An element's sites are numbered as they come in the structure.", "The remaining notes are on the crystal's structure and ground state.", "r²SCAN can give a metal moments that are too large, or that the real one lacks, and can choose the wrong order."], "caution": "The crystal's structure or ground state is in some doubt; see the notes after the results.", "values": {"anisotropy_constant_MJ_per_m3": null}, "structure": {"cell": {"a": 9.364, "c": 8.964}, "sites": [["In", "18f", 0.0423, 0.2552, 0.6486], ["As", "3a", 0, 0, 0], ["O", "18f", 0.0256, 0.2237, 0.399], ["O", "18f", 0.0357, 0.181, 0.8887]], "relaxed_in": "r²SCAN", "starting_structure": "a calculated one from the Alexandria database"}, "ground_state": {"method": "r²SCAN", "program": "dft", "energy_above_hull_meV_per_atom": 85, "magnetic_order": "ferromagnetic", "kind_of_order_is_decided_in_this_method": false}, "notes_on_the_results": {"notes": ["None of the figures below is given as a value, since it is an oxide or a halide that comes out as a metal, which is often false and then spoils the anisotropy.", "Spin–orbit coupling is added to the collinear state by second variation. In r²SCAN the spin moments within atomic spheres are O1 0.03, O2 0.12 μB. The net spin moment gives μ₀M = 0.05 T.", "The spins come out lying in the plane at right angles to c. Along c they cost 0.0024 meV per magnetic atom more, so K = −0.0102 MJ/m³, to within about 0.0074 from the k-points and their smearing.", "Orbital moments within atomic spheres are all under 0.002 μB.", "The remaining notes are on the crystal's structure and ground state.", "The magnetic order is undecided, since a rougher run with opposed spins, which are slight within the atomic spheres, ended near or below parallel spins and wasn't followed up.", "The ground state's Fermi level lies about 0.1 eV below a gap of about 1.9 eV, with 1 hole between them for every 19 atoms. The crystal's carriers and moments are those of holes in its anions' p bands. A functional without exact exchange spreads such holes too far, and so can a hybrid on the same symmetric structure. A real crystal would probably trap them, on single anions or in bonds between two, and not be a magnetic metal."]}, "run_times": {"this_property": ["r²SCAN single point with force-theorem magnetic anisotropy, 2 runs (19 atoms, 160 k-points, spin-polarised): 52 s and 2.6 min (1,280-point k-mesh for the non-self-consistent bands) on 16 vCPUs (AMD EPYC).", "pymatgen, Ewald sums of magnetic dipoles: 1 s on 4 vCPUs (AMD EPYC).", "Together these used 55 vCPU-minutes."]}}